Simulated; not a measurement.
{"formula": "Ba2Ca2Sb2O", "space_group": "I4/mmm", "property": "refractive index and optical absorption", "method": {"name": "r²SCAN+rVV10 by independent particles, moved to HSE06's gap, without excitons, local fields, phonons or spin–orbit coupling", "program": "dft", "known_error": "In our tests on 54 crystals with direct gaps over 1.2 eV, it missed the refractive index measured below the gap by 3% on average, while Abbe numbers were about a quarter too high, and absorption near the edge was often only half the measured."}, "notes": ["If p, d or f levels of Sb form a band edge, spin–orbit coupling mixes them, which can shrink the spread between polarisations.", "Coordinates of k are in the reciprocal axes of the conventional cell.", "The remaining notes are on the crystal's structure and ground state.", "Without spin–orbit coupling, a narrow gap in r²SCAN+rVV10 of a compound of Sb, Te, Hg or Tl can be too wide as well as too narrow.", "With spin–orbit coupling a gap in r²SCAN+rVV10 is usually too narrow, so it needn't be nearer the real one than the gap without."], "caution": "Some of these results are doubtful; see the notes after them.", "values": {"refractive_index_at_long_wavelengths": 2.83, "electronic_permittivity": 8.03, "refractive_index_at_589_nm": 3.09, "refractive_index_at_589_nm_by_polarisation": {"across c": 3.07, "along c": 3.16}, "birefringence_at_long_wavelengths": 0.222, "birefringence_at_589_nm": 0.097, "abbe_number": null, "onset_of_direct_absorption_at_1_per_μm_eV": 0.96, "onset_above_band_gap_eV": 0.02, "onset_of_direct_absorption_at_10_per_μm_eV": 2.52, "direct_absorption_at_589_nm_per_μm": 6.9, "efficiency_of_an_ideal_solar_cell_0.5_μm_thick_by_direct_absorption_percent": 29.9}, "structure": {"cell": {"a": 4.881, "c": 17.634}, "sites": [["Ba", "4e", 0, 0, 0.1651], ["Ca", "4c", 0, 0.5, 0], ["Sb", "4e", 0, 0, 0.3732], ["O", "2a", 0, 0, 0]], "relaxed_in": "r²SCAN+rVV10", "starting_structure": "a calculated one, made by putting other elements into a structure from the Materials Project or the Crystallography Open Database and relaxing it with the learned potential PET-OMat"}, "ground_state": {"method": "r²SCAN+rVV10", "program": "dft", "energy_above_hull_meV_per_atom": 0, "magnetic_order": "none"}, "notes_on_the_results": {"notes": ["Every transition is moved up by 0.26 eV, which makes the least direct gap 0.95 eV, as in HSE06. That is also its band gap.", "The transition across r²SCAN+rVV10's least direct gap, at the zone-boundary point k = (0, 0, 1), is allowed: its Kane energy 2|p|²/m is 3.01 eV, as a mean over polarisations (4.5 across c and 0.00 along c). That is summed over the 2 transitions within about 0.03 eV of the lowest.", "Some polarisation reaches 1 per μm at 0.95 eV, and at 1.86 eV all of them do, a spread of 0.91 eV. By axis, it is first reached at 0.95 eV across c and 1.86 eV along c.", "Up to 8 eV, the mean ε₂, smoothed, has peaks of 10 at 3.0 eV and 9.1 at 5.2 eV.", "Light of 589 nm lies above the direct gap, so the index there is the real part of a complex one, which we haven't tested and which can change fast with the wavelength. The mean index rises by 0.7911 from 656 to 486 nm, for an Abbe number of 2.7, which doesn't count, since the crystal absorbs at or near those wavelengths.", "Sunlight (AM1.5G) offers 51.1 mA/cm² above the band gap of 0.95 eV, of which a film 500 nm thick on a mirror, with no reflection at its front, absorbs 49.2. With only the radiative loss of a perfect absorber with that gap, a film's efficiency would be 29.9%.", "Spin–orbit coupling, which is left out, narrows the least direct gap by 0.23 eV, and may move the onsets by as much. The absorption at 589 nm could then be much stronger.", "The onsets share the error of HSE06's gap. In our tests on 27 semiconductors to which it gave under 1 eV, HSE06 missed the measured gap by 0.2 eV on average."]}, "run_times": {"this_property": ["HSE06 single point (7 atoms, 64 k-points): 11 s on 16 vCPUs (AMD EPYC).", "r²SCAN+rVV10 single point with independent-particle optics, 2 runs (7 atoms, 147 k-points): 19 s (1 k-point for the optics, 32 empty bands) and 92 s (58 empty bands) on 4 vCPUs (AMD EPYC).", "Together these used 10 vCPU-minutes."]}}